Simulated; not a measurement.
{"formula": "HfZr3Co4", "space_group": "Pmmm", "property": "magnetic ground state among collinear orders", "method": {"name": "r²SCAN", "program": "dft", "known_error": "On metals of V to Ni other than oxides and halides in our tests, it told rightly whether a magnet has a net moment or is an antiferromagnet in 82 of 96, made strong magnets' net moments 14% too large on average, and gave moments to 13 of 22 that have no magnetic order. Its competing phases and elements may have used any of our builds. Put on one zero, their energies agreed within 0.13 meV per atom in nine of ten, but about one magnetic run in fifty ended in another state."}, "notes": ["The moments are spins alone, and a site's is that within a sphere whose radius is about 0.4 of its atom's shortest bond.", "A label such as Zr1 counts that element's sites, in the structure's order.", "The values with spin–orbit coupling rest on a further run, with no atom moved and the spins started along c. All the others leave it out.", "The polarisation is averaged over about 0.1 eV.", "Moments that are too large can reverse the polarisation's sign, as they do in iron.", "r²SCAN puts the magnetic metals Cr, Fe and Co too low in energy beside many of their compounds, so one that has been made can seem unstable, most of all where that element is among its competing phases.", "In our tests r²SCAN made most magnetic metals' net moments too large, a few by over half. A weak moment can be several times too large, and even a large one may not be real."], "caution": "Some of these results are doubtful; see the notes after them.", "structure": {"cell": {"a": 3.197, "b": 4.524, "c": 9.055}, "sites": [["Hf", "1a", 0, 0, 0], ["Zr", "1c", 0, 0, 0.5], ["Zr", "2r", 0, 0.5, 0.2488], ["Co", "1f", 0.5, 0.5, 0], ["Co", "1h", 0.5, 0.5, 0.5], ["Co", "2s", 0.5, 0, 0.2471]], "relaxed_in": "r²SCAN", "starting_structure": "a calculated one from the Alexandria database"}, "values": {"magnetic_order": "ferromagnetic", "kind_of_order_is_decided_in_this_method": true, "net_moment_μB_per_formula_unit": 3.93, "magnetisation_T": 0.35, "site_moments_μB": {"Hf": -0.2, "Zr1": -0.21, "Zr2": -0.21, "Co1": 1.47, "Co2": 1.5, "Co3": 1.49}, "spin_polarisation_at_fermi_level_percent": 58, "with_spin_orbit": {"sizes_of_spin_moments_μB": {"Hf": 0.2, "Zr": 0.22, "Co": 1.49}, "net_spin_moment_μB_per_formula_unit": 3.94}, "without_it_on_the_same_k_points": {"sizes_of_spin_moments_μB": {"Hf": 0.2, "Zr": 0.22, "Co": 1.49}, "net_spin_moment_μB_per_formula_unit": 3.96}, "list_of_orders": [{"order": "parallel spins", "energy_meV_per_magnetic_atom": 0}, {"order": "spins opposed in none of the Co1–Co3 pairs at 3.18 Å, all of the Co2–Co3 pairs at 3.22 Å and all of the Co1–Co2 pairs at 4.53 Å", "energy_meV_per_magnetic_atom": 70}, {"order": "spins opposed in half of the Co1–Co3 pairs at 3.18 Å, half of the Co2–Co3 pairs at 3.22 Å and none of the Co1–Co2 pairs at 4.53 Å", "energy_meV_per_magnetic_atom": 71}, {"order": "spins opposed in all of the Co1–Co3 pairs at 3.18 Å, none of the Co2–Co3 pairs at 3.22 Å and all of the Co1–Co2 pairs at 4.53 Å", "energy_meV_per_magnetic_atom": 73}]}, "ground_state": {"method": "r²SCAN", "program": "dft", "energy_above_hull_meV_per_atom": 2}, "notes_on_the_results": {"notes": ["By their coarse meshes of k-points, the list's energies can be several meV off.", "This is the lowest state found from 21 collinear starts. The list's distances and energies, per Co, are from rougher runs with fewer k-points, on the structure relaxed from parallel spins. With the two compared states relaxed and with the full k-points, the best other state of short period lies 69 meV per Co higher. An order that turns over less often, as with two layers up and two down, or unevenly, as with one spin in four, lies closer to parallel spins, at +54 meV per Co with the full k-points, but isn't counted as the best other state. The list leaves out further states, from +79 up."]}}